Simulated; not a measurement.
{"formula": "TiO2", "space_group": "P2_1/c", "property": "point defect", "of": {"defect": "interstitial O"}, "method": {"name": "DD-RSH-CAM supercell at one k-point, with the atoms held where r²SCAN left them after a search in PBEsol, and corrected for its size", "program": "VASP 6.6.1, with our DFT code for the band gap and the permittivities, and pydefect 0.10.1 for the correction"}, "notes": ["Charges from +2 to −2 were calculated, in a supercell of 96 atoms whose images lie 10.1 Å apart. There, at one mean-value k-point, away from Γ, VASP relaxed 19 defect structures with PBEsol, and then, with r²SCAN, the best at each charge that the defect held. A relaxation stops, often at its first step in the second functional, once it is predicted to gain under 4 meV more in the first or 8 meV in the second, and that gain is counted. One that runs out of steps may have up to 50 meV left. The size correction (after Kumagai and Oba) uses a static permittivity of 21 to 30 by axis.", "VASP then ran DD-RSH-CAM on six of the defect's structures and on the perfect cell, with the atoms held. Those are the states that were stable in r²SCAN or might become so, and the hybrid hasn't tested any other charge. The valence-band top is the perfect cell's highest level, moved by r²SCAN's step from its k-point to the true top, and the gap of 4.5 eV is DD-RSH-CAM's by our DFT code. DD-RSH-CAM's share of exact exchange falls from 100% at short range to 14% at long range, which is the inverse of the crystal's electronic permittivity, and is half way between at 0.3 Å. Where a band edge is made of d levels whose shell isn't full, DD-RSH-CAM's gap can be far too wide: by 1 to 3 eV in the monoxides from MnO to NiO (Liu et al., 2020, J. Phys.: Condens. Matter 32, 015502). In our tests it is 0.7 eV too wide in TiO₂, whose shell is empty, and in LiCoO₂, whose cobalt has no moment, it is 6.5 eV where HSE06 gives 4.2.", "Each charge's spin was chosen at a k-point that splits degenerate levels, and in PBEsol unless another came close there, so a higher one may be the true one. Only its likeliest places were calculated, so a lower one may have been missed. Only the nearest neighbours are listed, so longer bonds may be left out.", "The remaining notes are on the crystal's structure and ground state.", "The gap in r²SCAN is typically 20 to 30% too narrow, by our tests."], "caution": "Some of these results are doubtful; see the notes after them.", "values": {"host_band_gap_eV": 4.47, "stable_charges": [2, 1, 0, -2], "transition_levels": [{"charges": "+2/+1", "above_valence_band_eV": 1.23, "below_conduction_band_eV": 3.23}, {"charges": "+1/0", "above_valence_band_eV": 1.66, "below_conduction_band_eV": 2.81}, {"charges": "0/-2", "above_valence_band_eV": 2.72, "below_conduction_band_eV": 1.75}]}, "structure": {"cell": {"a": 4.804, "b": 4.866, "c": 5.04, "beta": 99.87}, "sites": [["Ti", "4e", 0.223, 0.0545, 0.2855], ["O", "4e", 0.0537, 0.742, 0.5366], ["O", "4e", 0.4365, 0.1777, 0.6477]], "relaxed_in": "r²SCAN", "starting_structure": "a calculated one from the Materials Project"}, "ground_state": {"method": "r²SCAN", "program": "our DFT code", "energy_above_hull_meV_per_atom": 41, "magnetic_order": "none"}, "notes_on_the_results": {"notes": ["As the Fermi level rises through the gap, the defect's charge goes from +2 to +1, then 0, then −2. (+2/+1) lies 1.23 eV above the valence-band top and 3.23 eV below the conduction-band bottom. (+1/0) lies 1.66 eV above the valence-band top and 2.81 eV below the conduction-band bottom. (0/−2) lies 2.72 eV above the valence-band top and 1.75 eV below the conduction-band bottom. It takes more than one electron at once (negative U), and there the charge −1 lies 0.40 eV higher.", "Counting from the valence-band top, the study from r²SCAN's energies, in HSE06's gap of 3.8 eV, has (+2/+1) at 0.85 eV; (+1/0) at 1.26 eV; (0/−2) at 2.12 eV. That puts (+2/+1) 2.99 eV, (+1/0) 2.57 eV and (0/−2) 1.71 eV below HSE06's conduction-band bottom.", "At a charge of −2, it has 3 Ti at 1.92 to 2.05 Å and 3 O at 2.20 to 2.34 Å, and one O atom has moved 0.8 Å away from it. At a charge of 0, it has 1 O at 1.46 Å. At a charge of +1, with one unpaired electron and 70% of the atoms' spin on two O, it has 1 O at 1.41 Å. At a charge of +2, it has 2 O at 1.46 to 1.53 Å.", "At a charge of +2, DD-RSH-CAM leaves a force of 2.0 eV/Å, net of any in the perfect cell, on an atom, so that state might gain up to some tenths of an eV by relaxing.", "The remaining notes are on the crystal's structure and ground state.", "The crystal lies 41 meV per atom above another structure of this formula, a measured one (COD 7206075) in space group I4_1/amd.", "Another structure of this formula, a measured one (COD 9001681) in space group P4_2/mnm, lies 27 meV per atom below the crystal."], "on_the_method": {"known_error": "This sort of defect wasn't checked systematically, but donors' levels deeper than 0.1 eV were 0.4 eV from measured ones on average, and anion vacancies' 0.2 eV."}}, "run_times": {"this_property": ["Our DFT code, r²SCAN DFPT permittivity and Born charges with their ground state (12 atoms, 126 k-points, further k-points of its own for the field's response): 10 s on 16 vCPUs (AMD EPYC).", "Our DFT code, RPA@r²SCAN dielectric matrix at one q-point with its ground state (12 atoms, 4 k-points, 1,042 empty bands, 150 eV screening cutoff): 9 s on 16 vCPUs (AMD EPYC).", "Our DFT code, DD-RSH-CAM single point (12 atoms, 90 k-points): 45 s on 16 vCPUs (AMD EPYC).", "Our DFT code, DD-RSH-CAM's screened stand-in single point with band energies (12 atoms, 90 k-points, bands at 5 k-points): 84 s on 16 vCPUs (AMD EPYC).", "Our DFT code, r²SCAN single point (12 atoms, 90 k-points): 7 s on 4 vCPUs (AMD EPYC).", "Our DFT code, HSE06 single point with band energies (12 atoms, 90 k-points, bands at 5 k-points): 59 s on 16 vCPUs (AMD EPYC).", "Our DFT code, r²SCAN single point with band energies (12 atoms, 160 k-points, bands at 4 k-points): 10 s on 4 vCPUs (AMD EPYC).", "Our DFT code, r²SCAN DFPT Γ-point phonons, permittivity and Born charges with their ground state (12 atoms, 126 k-points, further k-points of its own for the field's response): 22 s on 16 vCPUs (AMD EPYC).", "pydefect, finite-size charge corrections, 31 runs: 2 to 4 s each on 4 vCPUs (AMD EPYC), summing to 80 s.", "Its runs, timed or not, include those on the perfect crystal, and the semilocal search for the defect's structures."]}}